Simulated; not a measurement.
{"formula": "IrO2", "space_group": "P4_2/mnm", "property": "shifts of the vibrations at Γ with pressure", "method": {"name": "harmonic modes at Γ, from force constants by perturbation theory in r²SCAN, in cells with 2% less and more volume, with the shape and atoms relaxed", "program": "The DFT code, with our own scripts for the modes and their slopes", "known_error": "In our only test on a metal, Sb, the slope was nearly twice the measured one, while in 14 insulators without moments, half of 62 measured slopes, all under 10 cm⁻¹ per GPa, were met within 0.4."}, "notes": ["A Grüneisen parameter is −d ln ν/d ln V, and a slope is that times the frequency over the bulk modulus, both at zero pressure and 0 K.", "In our tests, two codes' Grüneisen parameters differed by up to 0.15 for lines above 170 cm⁻¹, and mostly by up to 0.4 for those from 90 to 150, and none under 90 was compared.", "The k-points can move a metal's low modes far: in our tests a denser mesh raised one by half in one metal, and made a large imaginary one real in another.", "The values leave out spin–orbit coupling."], "caution": "Some of these results are doubtful; see the notes after them.", "structure": {"cell": {"a": 4.487, "c": 3.162}, "sites": [["Ir", "2a", 0, 0, 0], ["O", "4f", 0.3086, 0.3086, 0]], "relaxed_in": "r²SCAN", "starting_structure": "a measured one from the Crystallography Open Database"}, "values": {"highest_mode_slope_cm-1_per_GPa": 5.4, "highest_mode_gruneisen_parameter": 2.09, "least_gruneisen_parameter_of_modes_from_50_cm-1": -3.27, "modes": [{"frequency_cm-1": 180, "symmetry": "B1g", "allowed_in": "Raman", "gruneisen_parameter": -3.27, "slope_cm-1_per_GPa": -2.0, "kinetic_energy_and_motion": "O 100%"}, {"frequency_cm-1": 182, "symmetry": "B1u", "allowed_in": "neither Raman nor infrared", "gruneisen_parameter": 1.23, "slope_cm-1_per_GPa": 0.8, "kinetic_energy_and_motion": "Ir 97%"}, {"frequency_cm-1": 236, "symmetry": "Eu", "allowed_in": "infrared", "gruneisen_parameter": 1.64, "slope_cm-1_per_GPa": 1.3, "kinetic_energy_and_motion": "Ir 97%"}, {"frequency_cm-1": 381, "symmetry": "A2g", "allowed_in": "neither Raman nor infrared", "gruneisen_parameter": 0.08, "slope_cm-1_per_GPa": 0.1, "kinetic_energy_and_motion": "O 100%"}, {"frequency_cm-1": 392, "symmetry": "Eu", "allowed_in": "infrared", "gruneisen_parameter": 0.45, "slope_cm-1_per_GPa": 0.6, "kinetic_energy_and_motion": "O 90%"}, {"frequency_cm-1": 569, "symmetry": "Eg", "allowed_in": "Raman", "gruneisen_parameter": 1.71, "slope_cm-1_per_GPa": 3.3, "kinetic_energy_and_motion": "O 100%; stretches Ir–O"}, {"frequency_cm-1": 691, "symmetry": "A2u", "allowed_in": "infrared", "gruneisen_parameter": 1.37, "slope_cm-1_per_GPa": 3.2, "kinetic_energy_and_motion": "O 86%; stretches Ir–O"}, {"frequency_cm-1": 708, "symmetry": "B1u", "allowed_in": "neither Raman nor infrared", "gruneisen_parameter": 1.3, "slope_cm-1_per_GPa": 3.1, "kinetic_energy_and_motion": "O 97%; stretches Ir–O"}, {"frequency_cm-1": 727, "symmetry": "B2g", "allowed_in": "Raman", "gruneisen_parameter": 2.1, "slope_cm-1_per_GPa": 5.2, "kinetic_energy_and_motion": "O 100%; stretches Ir–O"}, {"frequency_cm-1": 743, "symmetry": "Eu", "allowed_in": "infrared", "gruneisen_parameter": 1.97, "slope_cm-1_per_GPa": 5.0, "kinetic_energy_and_motion": "O 93%; stretches Ir–O"}, {"frequency_cm-1": 754, "symmetry": "A1g", "allowed_in": "Raman", "gruneisen_parameter": 2.09, "slope_cm-1_per_GPa": 5.4, "kinetic_energy_and_motion": "O 100%; stretches Ir–O"}], "bulk_modulus_GPa": 292, "percent_change_of_axes_for_1_percent_of_volume": {"a": 0.41, "c": 0.17}}, "measured": ["The measured highest Raman-active phonon that isn't an LO mode is about 752 cm⁻¹, by Raman scattering (quoted by Coughlin et al., Advanced Science, 2022).", "A measured frequency includes anharmonicity, which a harmonic one leaves out, and a mode that the measurement doesn't see can lie higher."], "ground_state": {"method": "r²SCAN", "program": "dft", "energy_above_hull_meV_per_atom": 0, "magnetic_order": "none"}, "notes_on_the_results": {"notes": ["If it's really a metal, free electrons largely hide the infrared lines.", "A separate calculation of its harmonic spectrum, by frozen waves, found no imaginary mode at its own wavevectors."]}, "run_times": {"this_property": ["r²SCAN relaxation in a fixed cell, 5 runs (6 atoms, 1,408 k-points): from 3 s (1 step) to 7 s (2 steps) on 16 vCPUs, summing to 24 s.", "r²SCAN DFPT Γ-point phonons with their ground state, 3 runs (6 atoms, 1,408 k-points): 70 s to 2.5 min each on 16 vCPUs, summing to 6.1 min.", "Together these used 1.7 vCPU-hours."]}}